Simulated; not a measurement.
{"formula": "La6ON5", "space_group": "C2/m", "property": "optical response and colour of a metal", "method": {"name": "r²SCAN", "program": "dft", "known_error": "In our tests on 21 metals, its reflectance near 633 nm missed the measured one by 4 percentage points in the median, but by 19 to 28 in copper, TiN and AuAl₂, and in an earlier test by 38 in VN."}, "notes": ["The spectrum is that of independent particles, without local fields or spin–orbit coupling. The free electrons' damping isn't calculated, but taken as 0.1 eV. The transitions between bands are smeared by 0.1 eV, and their lifetimes, which would smooth peaks and dips, are left out.", "A reflectance is a flat surface's at normal incidence, and the colour is that of its mirror reflection in daylight. They and ε are means over polarisations. The film is free-standing and has that mean ε, and the sunlight is AM1.5G. The sphere is far smaller than the wavelength, and a value for a range is a mean over photon energy.", "r²SCAN misplaces the f levels of La, so the transitions from or to them are unreliable.", "The lowest plasmon is taken as the first energy at which ε₁ rises through zero with an ε₂ under 2, or under 5 if that zero is sharp. The strongest peak of energy loss can lie far higher."], "values": {"unscreened_plasma_energy_of_free_electrons_eV": 3.28, "least_unscreened_plasma_energy_over_polarisations_eV": 3.23, "polarisation_of_plasmon_and_onset": "none, as they are those of the mean ε", "lowest_plasmon_eV": 1.22, "interband_onset_eV": null, "width_of_clear_window_above_plasmon_eV": 0.42, "reflectance_percent": {"450 nm": 20, "550 nm": 20, "633 nm": 19, "650 nm": 19}, "permittivity_at_633_nm": {"ε1": 5.3, "ε2": 2.6}, "interband_ε2": {"0.5 eV": 0.61, "0.75 eV": 0.17, "1 eV": 0.08, "1.25 eV": 0.07, "1.5 eV": 0.36, "2 eV": 2.5, "3 eV": 3.0, "5 eV": 5.5}, "colour_CIELAB": {"L*": 51, "a*": -1, "b*": 0, "C*": 1}, "sunlight_absorbed_by_an_opaque_piece_percent": 69, "daylight_through_a_10_nm_film_percent": 71, "width_of_hyperbolic_range_eV": 0.0, "absorption_of_a_small_sphere_in_water_um2_per_um3": {"400 to 700 nm": 8.8, "700 to 1350 nm": 16}, "mean_interband_ε2_from_800_to_2500_nm": 0.19}, "structure": {"cell": {"a": 6.46, "b": 11.192, "c": 6.461, "beta": 109.5}, "sites": [["La", "4i", 0.2534, 0, 0.7476], ["La", "8j", 0.2479, 0.3316, 0.7485], ["O", "2a", 0, 0, 0], ["N", "2d", 0, 0.5, 0.5], ["N", "4g", 0, 0.3343, 0], ["N", "4h", 0, 0.1696, 0.5]], "relaxed_in": "r²SCAN", "starting_structure": "a calculated one from the Alexandria database"}, "ground_state": {"method": "r²SCAN", "program": "dft", "energy_above_hull_meV_per_atom": 0, "magnetic_order": "none"}, "notes_on_the_results": {"notes": ["The free electrons' plasma energy is 3.28 eV (3.4 at 45° from a, 3.3 at 25° from c and 3.2 along b). With the transitions between bands, the lowest plasmon lies at 1.22 eV, where the mean ε₁ rises through zero and ε₂, with the free electrons' part, is 0.66.", "The mean ε₂ of the transitions between bands is already over 1 at 0.3 eV, the lowest energy that is looked at, so no onset is given. But it falls under 1 higher up. Counting only energies below 5 eV, it stays there longest from 0.44 eV, and that stretch ends at 1.64 eV. It stays under 1 from the plasmon up to 1.64 eV, which is a clear window of 0.42 eV.", "Between 0.5 and 5 eV, a small sphere of it in water absorbs with its most prominent peak at 1.02 eV, where its cross-section for each volume is 101 μm² per μm³ and ε is −3.5 + 1.1i. The sphere's plasmon needs ε₁ near −3.5 and a small ε₂."]}, "run_times": {"this_property": ["r²SCAN single point with independent-particle optics (12 atoms, 288 k-points, 188 bands, k·p interpolation between the k-points): 73 s on 16 vCPUs (AMD EPYC)."]}}